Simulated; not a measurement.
{"formula": "YAuGeTe3", "space_group": "Cmcm", "property": "orbital make-up of the electronic states", "method": {"name": "r²SCAN+rVV10, with Löwdin's projections of the states", "program": "our DFT code", "known_error": "In our tests on 61 crystals, our DFT code and VASP agreed within 0.05 eV on a centre and 1 point on a share nine times in ten, but another choice of orbitals often changes a share by 10 to 60% of itself, and typically moves a centre by 0.1 eV, or by 0.3 for an early metal's d and 0.7 for a metal's p."}, "notes": ["Our DFT code projects the states on free atoms' orbitals, made orthogonal by Löwdin's method, and our own script averages over energy, so counts and shares are approximate.", "A shell's centre is the mean energy of the middle 80% of its filled states, over all its element's atoms, and its marks are the means around their 10% and 90% points. Its count includes its share of the bonds, so a formally empty shell has one too.", "Energies are from the Fermi level, and states are counted down to −12 eV, or −17 for Y 4d, Ge 4s, Ge 4p, Te 5s and Te 5p. A shell may have gaps between its marks, so its centre is a mean and needn't be a level. Weight in a distant band can pull a mark far out, and the centre too.", "Densities of states are of both spins, and are converged to about 5%, except beside narrow peaks and in dips. Those at the Fermi level are averaged over about 0.1 eV, so beside a steep edge they take in its tail.", "The rest of the states lies in shells that aren't named, such as most elements' outer s, or in no orbital, as between the atoms. Most metals' empty p shells aren't projected on, so their neighbours' counts and shares take in part of that weight.", "The d shell of Y is wide enough to take in part of the neighbours' states, so its weight in the filled states and at the Fermi level can be too high.", "These states are calculated without spin–orbit coupling, which would split Au 5d and Te 5p."], "values": {"filled_shells": {"Y 4d": {"electrons_per_atom": 2.0, "centre_eV": null, "lower_mark_eV": null, "upper_mark_eV": -1.3}, "Au 5d": {"electrons_per_atom": 9.6, "centre_eV": -5.23, "lower_mark_eV": -6.1, "upper_mark_eV": -3.1}, "Ge 4s": {"electrons_per_atom": 1.9, "centre_eV": -7.76, "lower_mark_eV": -10.8, "upper_mark_eV": -2.2}, "Ge 4p": {"electrons_per_atom": 2.1, "centre_eV": null, "lower_mark_eV": null, "upper_mark_eV": -1.6}, "Te 5s": {"electrons_per_atom": 1.8, "centre_eV": -11.5, "lower_mark_eV": -12.4, "upper_mark_eV": -7.1}, "Te 5p": {"electrons_per_atom": 4.4, "centre_eV": -2.95, "lower_mark_eV": -5.8, "upper_mark_eV": -1.1}}, "states_at_the_fermi_level_per_eV_per_atom": 0.12, "mean_states_per_eV_per_atom_in_ranges_from_the_fermi_level": {"−1.5 to 0 eV": 0.38, "−0.3 to 0 eV": 0.098, "0 to 0.3 eV": 0.11, "0 to 1.5 eV": 0.33}, "shares_at_the_fermi_level_percent": {"Te 5p": 58, "Ge 4p": 20, "Au 5d": 10, "Y 4d": 7, "Ge 4s": 1, "the rest": 4}, "states_at_the_fermi_level_per_eV_per_atom_of_its_element": {"Y 4d": 0.049, "Au 5d": 0.071, "Ge 4s": 0.006, "Ge 4p": 0.14, "Te 5s": 0.001, "Te 5p": 0.14}}, "structure": {"cell": {"a": 4.121, "b": 14.761, "c": 11.288}, "sites": [["Y", "4a", 0, 0, 0], ["Au", "4c", 0, 0.4636, 0.25], ["Ge", "4c", 0, 0.8247, 0.25], ["Te", "4c", 0, 0.0899, 0.25], ["Te", "8f", 0, 0.3503, 0.0538]], "relaxed_in": "r²SCAN+rVV10", "starting_structure": "a calculated one from the Open Quantum Materials Database"}, "ground_state": {"method": "r²SCAN+rVV10", "program": "our DFT code", "energy_above_hull_meV_per_atom": 124, "magnetic_order": "none"}, "notes_on_the_results": {"notes": ["Part of Y 4d lies far down, among the s bands, which pull its lower mark down to −9.9 eV, and can pull its centre too, which comes out at −3.34 eV, so neither is given as a value.", "Part of Ge 4p lies far down, among the s bands, which pull its lower mark down to −9.4 eV, and can pull its centre too, which comes out at −3.88 eV, so neither is given as a value.", "Within 1.5 eV of the Fermi level the density of states, per eV and atom and averaged over about 0.1 eV, is highest (0.80) at −1.45 eV. Within 1.5 eV of the Fermi level it is lowest (0.086) at −0.30 eV."]}, "run_times": {"this_property": ["Our DFT code, r²SCAN+rVV10 single point with density of states (12 atoms, 324 k-points, 1,734-point k-mesh for the density of states): 91 s on 16 vCPUs (AMD EPYC)."]}}